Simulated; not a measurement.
{"formula": "CaMgHgCl6", "space_group": "P-31c", "property": "relaxed structure and formation energy", "method": {"name": "r²SCAN+rVV10", "program": "dft"}, "notes": ["A learned potential took the relaxation's first steps, and DFT finished it. No distortion of lower symmetry was looked for, except any that an order of spins or orbitals brings, so the crystal may be unstable against one.", "The values with spin–orbit coupling rest on a further run, with no atom moved. All the others leave it out.", "The hull is built from a list of measured and predicted phases of these elements, in the same method. Most of those were relaxed by a learned potential and then loosely by DFT, which in a few left the potential's cell as it was.", "The formation energy is relative to fcc Ca, hcp Mg, solid Hg and Cl₂ molecules.", "Our list of phases has no other structure of this formula, so none was compared.", "The gap of a halide in r²SCAN+rVV10 is typically 25 to 35% too narrow, by our tests."], "structure": {"cell": {"a": 6.551, "c": 11.905}, "sites": [["Ca", "2b", 0, 0, 0], ["Mg", "2c", "1/3", "2/3", 0.25], ["Hg", "2d", "2/3", "1/3", 0.25], ["Cl", "12i", 0.0198, 0.3574, 0.1284]], "relaxed_in": "r²SCAN+rVV10", "before_relaxation": {"source": "a calculated one from the Alexandria database", "space_group": "P-31c", "cell": {"a": 6.632, "c": 12.191}, "sites": [["Ca", "2b", 0, 0, 0], ["Mg", "2c", "1/3", "2/3", 0.25], ["Hg", "2d", "2/3", "1/3", 0.25], ["Cl", "12i", 0.0207, 0.3574, 0.1297]]}}, "values": {"formation_energy_eV_per_atom": -1.931, "energy_above_hull_meV_per_atom": 29, "cohesive_energy_eV_per_atom": 3.34, "band_gap_eV": 3.5, "gap_is_direct": false, "least_direct_gap_eV": 3.56, "density_g_per_cm3": 3.59, "volume_Å3_per_atom": 24.58, "magnetic_order": "none", "formation_energy_with_spin_orbit_eV_per_atom": -1.927, "band_gap_with_spin_orbit_eV": 3.47, "least_direct_gap_with_spin_orbit_eV": 3.51, "dimensions_of_bonding": 3, "is_polar": false, "nearest_neighbours_Å": {"Mg–Cl": 2.5, "Hg–Cl": 2.67, "Ca–Cl": 2.74}, "neighbours": {"Ca": "6 Cl at 2.74 Å [CaCl₆ octahedron]", "Mg": "6 Cl at 2.50 Å [MgCl₆ octahedron]", "Hg": "6 Cl at 2.67 Å [HgCl₆ octahedron, angles 83 to 93°]", "Cl": "1 Mg at 2.50 Å, 1 Hg at 2.67 Å and 1 Ca at 2.74 Å"}, "shortest_distances_of_other_pairs_Å": {"Mg–Hg": 3.78}, "lowest_mixture_of_other_formulas": [{"formula": "HgCl2", "space_group": "Pnma", "share_of_atoms": 0.333, "formation_energy_eV_per_atom": -0.845, "structure_is_from": "the Materials Project"}, {"formula": "MgCl2", "space_group": "R-3m", "share_of_atoms": 0.333, "formation_energy_eV_per_atom": -2.229, "structure_is_from": "the Materials Project"}, {"formula": "CaCl2", "space_group": "Pbca", "share_of_atoms": 0.333, "formation_energy_eV_per_atom": -2.808, "structure_is_by_analogy": true}], "energy_above_that_mixture_meV_per_atom": 29}, "notes_on_the_results": {"notes": ["Through its 6 Cl, Ca shares corners with 6 Mg and 6 Hg. Through its 6 Cl, Mg shares edges with 3 Hg, and corners with 6 Ca. Through its 6 Cl, Hg shares edges with 3 Mg, and corners with 6 Ca.", "The CaCl₂ in the mixture lies 10 meV per atom below a measured form, which is in space group Pnnm (COD 1011280).", "No moments survive from a start with parallel spins.", "The band gap is indirect, from a point near k = (0.33, 0.33, 0.18) to Γ. The least direct gap lies at Γ. Here k is in the reciprocal axes of the conventional cell."], "on_the_method": {"known_error": "On compounds with a large volume per atom in our tests, it missed measured formation enthalpies by 0.06 eV per atom and volumes by 1.7% on average. Its competing phases and elements may have used any of our builds. Put on one zero, their energies agreed within 0.13 meV per atom in nine of ten, but about one magnetic run in fifty ended in another state."}}, "run_times": {"relaxation_and_ground_state": ["The learned potential PET-MAD, first guess at the structure, which DFT may not use (18 atoms): 10 s on 4 vCPUs (Intel Xeon).", "r²SCAN+rVV10 single point, 2 runs (18 atoms): 16 s (18 k-points) and 29 s (32 k-points, spin-polarised) on 4 vCPUs (Intel Xeon).", "r²SCAN+rVV10 single point (18 atoms, 144 k-points): 19 s on 16 vCPUs (Intel Xeon).", "r²SCAN+rVV10 relaxation (18 atoms, 32 k-points, 5 steps): 10 s on 16 vCPUs (Intel Xeon).", "r²SCAN+rVV10 single point with band energies (18 atoms, 32 k-points, bands at 31 k-points): 10 s on 16 vCPUs (Intel Xeon).", "r²SCAN+rVV10 single point with band energies (18 atoms, 32 k-points, bands at 10 k-points): 22 s on 4 vCPUs (Intel Xeon).", "r²SCAN+rVV10+SOC single point with band energies (18 atoms, 18 k-points, bands at 10 k-points): 10 s on 16 vCPUs (AMD EPYC).", "Together these used 18 vCPU-minutes."]}}